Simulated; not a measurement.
{"formula": "Mg2In5", "space_group": "C2/c", "property": "Bader charges", "method": {"name": "r²SCAN, with Bader's analysis of the density", "program": "our DFT code", "known_error": "In our tests on over 100 crystals, our DFT code's and VASP's mean charges of an element differed by 0.01 e in the median, and by about 0.3 e at most, in perchlorates, where our DFT code's match a calculation with all the electrons."}, "notes": ["Sites are numbered by element in the order of the structure's list, and are given only where an element's atoms differ by 0.05 e or more.", "A Bader charge is not an oxidation state: in a salt it's usually smaller, and in an alloy it also counts how the atoms share the space.", "Our own script averages the atoms' charges, and gives any maximum of the density on a bond between two like atoms of a non-metal or metalloid to those atoms.", "Electrons between the atoms, as in an electride, count as an atom's unless the density has a maximum there."], "caution": "The crystal's structure or ground state is in some doubt; see the notes after the results.", "values": {"mean_charges_e": {"Mg": 1.39, "In": -0.56}, "charges_of_unlike_sites_e": {"In1": -0.93, "In2": -0.63, "In3": -0.29}, "mean_basin_volumes_Å3": {"Mg": 8.8, "In": 30.7}}, "structure": {"cell": {"a": 15.055, "b": 5.548, "c": 8.227, "beta": 94.41}, "sites": [["Mg", "8f", 0.0738, 0.1677, 0.1075], ["In", "4e", 0, 0.6835, 0.25], ["In", "8f", 0.1311, 0.3317, 0.4631], ["In", "8f", 0.2178, 0.1472, 0.8259]], "relaxed_in": "r²SCAN", "starting_structure": "a calculated one from the Alexandria database"}, "ground_state": {"method": "r²SCAN", "program": "our DFT code", "energy_above_hull_meV_per_atom": 47, "magnetic_order": "none"}, "notes_on_the_results": {"notes": ["The remaining notes are on the crystal's structure and ground state.", "The crystal lies 47 meV per atom above another structure of this formula, one built by analogy with a form of Ti₂In₅, in space group P4/mbm."]}, "run_times": {"this_property": ["Our DFT code, r²SCAN single point with Bader charges (14 atoms, 288 k-points): 29 s on 16 vCPUs (Intel Xeon)."]}}